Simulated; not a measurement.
{"conductor": "RuAl (CsCl type)", "grain_boundary": "asymmetric 50.1° boundary (2 -3 0)/(-2 8 -7) (Σ39)", "series": ["Asymmetric high-angle grain boundaries in RuAl (CsCl type)", "The asymmetric 50.1° boundary (2 -3 0)/(-2 8 -7) (Σ39) in cubic conductors"], "method_of_the_energies": "Plane-wave PAW DFT in our DFT code, at 0 K, without vibrations or spin–orbit coupling. The periodic cell has 226 atoms, and two boundaries about 16 Å apart, which an inversion makes alike. r²SCAN relaxed its atoms (to 0.015 eV/Å, on a coarser mesh, and without the program's test for saddles) and its third vector. The energies are single points on a mesh of 22 k-points in the whole zone, in a single layer along the normal, with a Gaussian smearing of 0.15 eV extrapolated to none, and with the search for lower electronic states on. Those in PBEsol and RPBE are on r²SCAN's structures, scaled evenly to each method's own bulk volume. The plane waves fade out smoothly around 450 eV in r²SCAN, 450 eV in PBEsol and 450 eV in RPBE. The boundary's energy is the excess over the perfect crystal, on the same k-points in the plane, so that much of their error cancels.", "method_of_the_resistance": "Landauer transmission at zero bias between two semi-infinite perfect crystals, from plane-wave PAW DFT in our DFT code, in r²SCAN, PBEsol and LAK (the meta-GGA of Lebeda, Aschebrock and Kümmel), all on one structure. The junction's potential comes from a slab of 332 atoms, with about 15 Å or more of each crystal, k-points that span 38 Å or more, a Gaussian smearing of 0.1 eV and no search for lower electronic states. Each crystal's potential comes from a bulk run of its own. The plane waves fade out smoothly around 450 eV in r²SCAN, 360 eV in PBEsol and 570 eV in LAK. The conductance per area, G, is averaged over the electrons' energies at 300 K, with the atoms at rest, and is summed over 62 inequivalent k-points in r²SCAN, on a fixed mesh of 12×10. With G₁ and G₂ the perfect crystals' ballistic conductances, the specific resistance is 1/G − (1/G₁ + 1/G₂)/2, a formula that takes the arriving electrons' directions to be randomised. 1 fΩ m² is 10⁻¹⁵ Ω m². The junction is one boundary of the periodic cell, cut midway to the next on each side, and not relaxed again. The program's second, refined self-consistent run was left out.", "structure_found_by": "Learned potentials only proposed the structures. 4 independent searches, and one more from their best, made 11,057 trials on the learned NEP89 and PET-MAD-XS, many with annealing, that varied the grains' slide and the boundary's number of atoms, and exchanged unlike atoms, at the crystal's own composition. The learned PET-MAD ranked the best, and another learned potential annealed the lowest again. r²SCAN relaxed 13 candidates, and this is the lowest that ended soundly, as the relaxation's mesh ranked them. No larger repeat was tried, and the search kept the boundary to a layer about 10 Å thick.", "tests": "These tests began from our usual meshes, which have a single layer of k-points along the normal. We tested one randomly drawn high-angle boundary in each of nine conductors, in r²SCAN. Grains about 1.7 times as thick changed the energy by at most 3%. Outside MoSi2, they changed the resistance by 4% in Cu and by under 2% in the rest. In six, 18 Å of each crystal in place of 11, and a finer sum over k-points, each changed the resistance by under 1%. MoSi2's changed by 7% with a longer slab and by 2% with a finer sum. Searches twice as long, from other seeds, changed the energy by at most 1.9% for eight boundaries in elemental metals and eight in compounds, but two of their resistances by 5 and 9%. For one boundary each in CoAl, RhAl, IrAl, NiSi and NiSi2, 22 Å of each crystal in place of 15 changed the resistance by at most 0.4%, though a crystal's potential had strayed by up to 0.5 eV. On 15 ordered grain boundaries in 11 conductors, 25 Å of each crystal in the slab changed the resistance by at most 0.5%. As a second code, SIESTA with TBtrans repeated 21 of our smaller general boundaries and faults in PBEsol, on the same structures and by the same formula. Of those, 9 had guests, and all were drawn at random. Our DFT code's whole resistance differed from SIESTA's by a median 0.9%, and by at most 19%.", "lab_check": "We found no usable measurement of the resistance of a boundary or fault in such a compound. On elemental metals' clean boundaries this method missed its lab check, as in earlier studies, since real polycrystals resisted up to several times as much. These energies haven't been compared with measurements.", "geometry": {"chosen": "At random, from the boundaries with unlike planes on the two sides that fit a small periodic cell, are turned by over 15° and lie over 10° from a symmetric one, leaving out those near Σ3 to Σ11. It stands for a general boundary, but isn't a draw from a real film's.", "lower grain": {"plane": "(2 -3 0)", "along_x": "[0 0 -1]"}, "upper grain": {"plane": "(-2 8 -7)", "along_x": "[-1 -2 -2]"}, "disorientation_deg": 50.1, "that_smallest_equivalent_rotation's_axis_from_the_boundary's_normal_deg": 90, "sigma": 39, "largest_strain_of_either_grain_in_the_plane_percent": 0.0, "r²SCAN_lattice_constants_A": [2.983, 2.983, 2.983]}, "energy_J_m2": {"r²SCAN": 1.76, "PBEsol": 1.75, "RPBE": 1.56}, "second_code": {"about": "The energy in J/m², from r²SCAN single points without spin in both programs, on the same structures and the same coarser k-points. VASP's cutoff is 600 eV.", "our DFT code": 1.757, "VASP": 1.761, "difference_percent": 0.2}, "resistance": {"r²SCAN": {"specific_resistance_fOhm_m2": 1.41, "conductance_per_fOhm_m2": 0.466, "perfect_crystal's_ballistic_conductance_per_fOhm_m2": {"lower grain": 1.36, "upper grain": 1.36}, "percent_of_channels_reflected": {"lower grain": 65.7, "upper grain": 65.8}, "percent_that_must_reflect_for_want_of_a_channel_at_the_same_wavevector_of_this_cell": {"lower grain": 5.0, "upper grain": 5.0}, "change_in_the_resistance_on_every_other_k_point_percent": -0.6}, "PBEsol": {"specific_resistance_fOhm_m2": 1.33, "conductance_per_fOhm_m2": 0.4846, "perfect_crystal's_ballistic_conductance_per_fOhm_m2": {"lower grain": 1.36, "upper grain": 1.37}, "percent_of_channels_reflected": {"lower grain": 64.3, "upper grain": 64.6}, "percent_that_must_reflect_for_want_of_a_channel_at_the_same_wavevector_of_this_cell": {"lower grain": 5.0, "upper grain": 5.0}, "change_in_the_resistance_on_every_other_k_point_percent": -0.7}, "LAK": {"specific_resistance_fOhm_m2": 1.52, "conductance_per_fOhm_m2": 0.4436, "perfect_crystal's_ballistic_conductance_per_fOhm_m2": {"lower grain": 1.35, "upper grain": 1.36}, "percent_of_channels_reflected": {"lower grain": 67.1, "upper grain": 67.4}, "percent_that_must_reflect_for_want_of_a_channel_at_the_same_wavevector_of_this_cell": {"lower grain": 5.0, "upper grain": 5.0}, "change_in_the_resistance_on_every_other_k_point_percent": -0.1}}, "its_range_across_methods_as_percent_of_their_mean": 13.1, "resistivity_that_one_such_boundary_across_a_line_every_10_nm_would_add_uOhm_cm": {"r²SCAN": 14.1, "PBEsol": 13.3, "LAK": 15.2}, "resistance_over_that_of_a_wall_that_scatters_every_electron_at_random": {"r²SCAN": 1.9, "PBEsol": 1.8, "LAK": 2.1}, "copper_by_the_same_methods": {"of": "the same boundary", "specific_resistance_fOhm_m2": {"r²SCAN": 0.241, "PBEsol": 0.239, "LAK": 0.248}, "this_one's_over_that": {"r²SCAN": 5.9, "PBEsol": 5.6, "LAK": 6.1}}, "another_form_of_this_boundary": {"about": "In r²SCAN, the next form, as the relaxation's mesh ranked them.", "energy_J_m2": 1.81, "specific_resistance_fOhm_m2": 1.47}, "the_boundary": {"about": "In r²SCAN, against the perfect crystal with as many atoms. An atom is disturbed if its dozen or so nearest neighbours lie, as a root mean square, over 0.26 Å from their places on either side, where one of the wrong element counts as missing.", "repeat's_area_A2": 96.2, "excess_volume_A3_per_A2": 0.36, "disturbed_atoms_per_nm2": 37.4, "thickness_of_their_layer_A": 5.3, "change_in_pairs_within_2.78_A_per_nm2": {"Al–Al": 8.3, "Al–Ru": -34.3, "Ru–Ru": 10.4}, "shortest_distances_A": {"Al–Al": {"here": 2.52, "in_the_bulk": 2.98}, "Al–Ru": {"here": 2.34, "in_the_bulk": 2.58}, "Ru–Ru": {"here": 2.42, "in_the_bulk": 2.98}}, "roomiest_hole's_distance_to_its_atoms_A": {"here": 2.15, "in_the_bulk": 1.67}}, "structure": {"repeat_in_the_plane_A": [[8.9491, 0.0, 0.0], [-2.983, 10.7555, 0.0]], "lower_crystal": {"fills_the_heights_below_A": -0.207, "vectors_A": [[-2.983, 0.0, 0.0], [0.0, -10.7555, 0.0], [0.0, -4.1367, 0.8273]], "atoms_A": [["Ru", 5.966, 3.309, 0.414], ["Al", 4.475, 5.378, 0.0]]}, "atoms_between_A": [["Al", 4.492, 5.378, -0.008], ["Al", -1.492, 5.378, 0.0], ["Al", 1.474, 5.378, 0.008], ["Ru", 5.973, 3.309, 0.415], ["Ru", 2.982, 3.312, 0.416], ["Ru", -0.006, 3.309, 0.42], ["Al", 1.49, 1.254, 0.862], ["Al", 7.45, 1.248, 0.868], ["Al", 4.475, 1.258, 0.877], ["Ru", 2.964, 9.92, 1.202], ["Ru", 0.006, 9.922, 1.204], ["Ru", 5.968, 9.93, 1.205], ["Al", 1.483, 7.848, 1.652], ["Al", -1.49, 7.864, 1.658], ["Al", 4.486, 7.867, 1.661], ["Ru", 3.008, 5.789, 2.05], ["Ru", -0.01, 5.789, 2.072], ["Ru", 5.973, 5.801, 2.08], ["Al", 4.512, 3.718, 2.466], ["Al", 1.477, 3.726, 2.483], ["Al", 7.446, 3.722, 2.499], ["Ru", -0.012, 1.674, 2.931], ["Ru", 2.976, 1.672, 2.935], ["Ru", 5.956, 1.662, 2.947], ["Al", 4.444, 10.329, 3.22], ["Al", -1.461, 10.336, 3.242], ["Al", 1.444, 10.334, 3.268], ["Ru", 2.972, 8.294, 3.712], ["Ru", 5.987, 8.304, 3.733], ["Ru", -0.002, 8.254, 3.745], ["Al", 1.551, 6.198, 4.07], ["Al", 4.492, 6.237, 4.146], ["Al", -1.494, 6.214, 4.153], ["Ru", 3.043, 4.129, 4.493], ["Ru", -0.032, 4.139, 4.571], ["Ru", 5.969, 4.152, 4.613], ["Al", 1.462, 2.101, 5.022], ["Al", 7.429, 2.101, 5.06], ["Al", 4.444, 2.099, 5.06], ["Ru", 5.93, 10.737, 5.245], ["Ru", 5.911, -0.001, 5.319], ["Ru", -0.062, 10.739, 5.402], ["Al", 4.466, 8.686, 5.744], ["Al", 1.491, 8.71, 5.763], ["Al", -1.43, 8.678, 5.88], ["Ru", 0.113, 6.604, 6.181], ["Ru", 3.023, 6.7, 6.259], ["Ru", 6.019, 6.712, 6.279], ["Al", 1.625, 4.508, 6.333], ["Al", 4.502, 4.458, 6.622], ["Al", 7.375, 4.564, 6.657], ["Al", 7.4, 0.218, 7.174], ["Al", 1.307, 0.402, 7.221], ["Ru", 2.869, 2.526, 7.234], ["Al", 4.342, 0.492, 7.267], ["Ru", 5.916, 2.41, 7.302], ["Ru", -0.127, 2.509, 7.341], ["Ru", 0.423, 4.851, 8.343], ["Ru", -1.051, 6.873, 8.37], ["Ru", 2.909, 5.471, 8.404], ["Ru", 4.002, 8.347, 8.435], ["Al", 1.498, 7.611, 8.505], ["Al", 5.423, 6.24, 8.547], ["Ru", -0.054, 9.672, 8.693], ["Al", 6.419, 9.002, 8.923], ["Al", 2.668, 10.366, 9.343], ["Ru", 8.161, 0.458, 9.369], ["Ru", 4.149, 1.699, 9.512], ["Al", 1.71, 1.062, 9.624], ["Al", 6.571, 2.393, 9.784], ["Ru", 0.076, 3.041, 9.912], ["Ru", 4.98, 4.343, 10.035], ["Al", 2.54, 3.657, 10.062], ["Al", 7.443, 5.147, 10.288], ["Ru", 1.034, 5.865, 10.504], ["Al", 3.561, 6.556, 10.597], ["Ru", 6.017, 7.228, 10.696], ["Al", -0.46, 7.951, 10.767], ["Ru", 2.03, 8.551, 10.889], ["Al", 4.535, 9.278, 11.084], ["Ru", -1.914, 9.968, 11.228], ["Al", 0.587, 10.639, 11.305], ["Ru", 6.07, 0.585, 11.558], ["Al", 8.55, 1.263, 11.784], ["Ru", 2.09, 1.971, 11.857], ["Al", 4.575, 2.655, 11.955], ["Ru", 7.069, 3.354, 12.068], ["Al", 0.592, 4.038, 12.301], ["Ru", 3.056, 4.739, 12.347], ["Al", 5.532, 5.396, 12.446], ["Ru", -0.908, 6.122, 12.591], ["Al", 1.595, 6.827, 12.841], ["Ru", 4.069, 7.502, 12.903], ["Al", 6.557, 8.187, 13.041], ["Ru", 0.091, 8.876, 13.139], ["Al", 2.562, 9.533, 13.296], ["Ru", 5.051, 10.23, 13.487], ["Al", 1.577, 0.156, 13.598], ["Ru", 4.072, 0.858, 13.712], ["Al", 6.558, 1.569, 13.891], ["Ru", 0.103, 2.247, 14.068], ["Al", 2.593, 2.952, 14.167], ["Ru", 5.07, 3.641, 14.283], ["Al", 7.549, 4.328, 14.401], ["Ru", 1.085, 5.015, 14.6], ["Al", 3.571, 5.707, 14.697], ["Ru", 6.051, 6.387, 14.821], ["Al", -0.417, 7.083, 14.942], ["Ru", 2.076, 7.771, 15.148], ["Al", 4.56, 8.44, 15.262], ["Ru", -1.908, 9.139, 15.393], ["Al", 0.572, 9.829, 15.49], ["Ru", 3.065, 10.51, 15.662], ["Al", 8.533, 0.453, 15.832], ["Ru", 2.075, 1.148, 15.945]], "upper_crystal": {"fills_the_heights_above_A": 16.014, "vectors_A": [[-8.9491, 0.0, 0.0], [2.983, -10.7555, 0.0], [-3.9774, 1.3789, 0.2758]], "atoms_A": [["Ru", 2.075, 1.148, 15.945], ["Al", -0.411, 0.458, 15.807]]}}, "run_times": ["r²SCAN relaxation of the bulk, in our DFT code (2 atoms): 8 s on 16 vCPUs (AMD EPYC).", "search for the boundary's low forms, on the learned potentials NEP89, PET-MAD-XS and PET-MAD, 5 runs: 5,474 to 5,596 s each on 32 vCPUs (AMD EPYC, Intel Xeon).", "anneals by molecular dynamics, and relaxations with a learned potential, and not DFT, 3 runs (222 to 228 atoms): 428 to 592 s each on one shared H100.", "r²SCAN relaxation of a form of the boundary, in our DFT code, 13 runs (216 to 236 atoms): 14 to 23 s each on one H100.", "r²SCAN single points of the grains' perfect crystals, in our DFT code, 2 runs (2 atoms): 7 to 17 s each on one H100.", "r²SCAN single point of the bicrystal, in our DFT code, 2 runs (226 atoms): 110 to 149 s each on one H100.", "PBEsol relaxation of the bulk, in our DFT code (2 atoms): 6 s on 16 vCPUs (AMD EPYC).", "PBEsol single point of the bicrystal, in our DFT code (226 atoms): 62 s on one H100.", "PBEsol single points of the grains' perfect crystals, in our DFT code (2 atoms): 12 s on one H100.", "RPBE relaxation of the bulk, in our DFT code (2 atoms): 6 s on 16 vCPUs (AMD EPYC).", "RPBE single point of the bicrystal, in our DFT code (226 atoms): 53 s on one H100.", "RPBE single points of the grains' perfect crystals, in our DFT code (2 atoms): 15 s on one H100.", "r²SCAN transmission in our DFT code, 2 runs (332 atoms): 198 to 213 s each on one H100.", "PBEsol transmission in our DFT code (332 atoms): 165 s on one H100.", "LAK transmission in our DFT code (332 atoms): 293 s on one H100."]}